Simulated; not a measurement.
{"formula": "PtInTe4", "space_group": "C2/m", "property": "one free layer's structure and bands, and the energy to peel it off the crystal", "method": {"name": "r²SCAN+rVV10", "program": "dft", "known_error": "In our tests its exfoliation energies lay within the wide scatter of measurements for three crystals and 35% under the one measurement for a fourth, and of gapless layers only graphene has been compared, whose work function it put 0.3 eV too low."}, "notes": ["Energies are for each Å² that the layer has in the crystal.", "The layer's values leave out spin–orbit coupling.", "The shortest contact between the crystal's layers is Te–Te.", "The layer was relaxed with about 14 Å of vacuum between its images, keeping its symmetry, and wasn't tested for distortions or unstable vibrations. Its cell is converged to about 0.3% by its stress, with any steps made between relaxations in fixed cells.", "The space group and the ground state are the bulk crystal's, as are the sizes of the errors in the later notes, though their warnings about the method hold for the layer too."], "caution": "Some of these results are doubtful; see the notes after them.", "structure": {"free_layer": {"layer_group_in_its_standard_setting": "p2/m11", "cell": {"a": 3.77, "b": 7.188, "gamma": 90.0}, "columns": ["element", "x", "y", "height_Å"], "atoms": [["Pt", 0.0, 0.0, 0.0], ["In", 0.5, 0.5, 0.0], ["Te", 0.0, 0.2853, -1.738], ["Te", 0.5, 0.8414, -1.529], ["Te", 0.5, 0.1586, 1.529], ["Te", 0.0, 0.7147, 1.738]], "relaxed_in": "r²SCAN+rVV10"}, "bulk_crystal": {"cell": {"a": 13.05, "b": 4.112, "c": 7.289, "beta": 121.75}, "sites": [["Pt", "2a", 0, 0, 0], ["In", "2d", 0, 0.5, 0.5], ["Te", "4i", 0.1397, 0, 0.8242], ["Te", "4i", 0.37, 0, 0.7336]], "relaxed_in": "r²SCAN+rVV10", "starting_structure": "a calculated one from the Alexandria database"}}, "values": {"exfoliation_energy_meV_per_Å2": 27.4, "exfoliation_energy_meV_per_atom": 137, "exfoliation_energy_without_relaxing_the_layer_meV_per_Å2": 37.5, "exfoliation_energy_from_a_better_stacking_meV_per_Å2": 31.7, "layer_band_gap_eV": 0.0, "layer_states_at_fermi_level_per_eV_per_atom": 0.26, "layer_work_function_eV": 5.1, "layer_magnetic_order": "none", "layer_thickness_between_outermost_nuclei_Å": 3.48, "layer_strain_when_freed_percent": {"least": -8.3, "greatest": -1.4}, "layer_spacing_in_the_crystal_Å": 5.55, "shortest_contact_between_layers_Å": 3.36}, "ground_state": {"method": "r²SCAN+rVV10", "program": "dft", "energy_above_hull_meV_per_atom": 70, "magnetic_order": "none"}, "notes_on_the_results": {"notes": ["By an estimate from runs of rigid layers, the crystal would gain 4.3 meV/Å² by sliding its layers to another stacking."]}, "run_times": {"this_property": ["r²SCAN+rVV10 single point, 12 runs (6 atoms): from 22 s to 1.8 min (both of those: 1,344 k-points) on 16 vCPUs (Intel Xeon), summing to 7.6 min.", "r²SCAN+rVV10 single point, 2 runs (6 atoms, cell with vacuum): 24 s (120 k-points) and 36 s (112 k-points) on 4 vCPUs (Intel Xeon).", "r²SCAN+rVV10 relaxation in a fixed cell, 9 runs (6 atoms, 112 k-points, cell with vacuum): from 13 s (4 steps) to 85 s (spin-polarised, 5 steps) on 16 vCPUs (Intel Xeon), summing to 5.1 min.", "r²SCAN+rVV10 single point with band energies (6 atoms, 120 k-points, bands at 148 k-points, cell with vacuum): 22 s on 16 vCPUs (Intel Xeon).", "Together these used 3.6 vCPU-hours."]}}